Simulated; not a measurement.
{"formula": "NaSn2(PO4)3", "space_group": "R-3c", "property": "refractive index and optical absorption", "method": {"name": "r²SCAN by independent particles, moved to HSE06's gap, without excitons, local fields, phonons or spin–orbit coupling", "program": "dft", "known_error": "In our tests on 54 crystals with direct gaps over 1.2 eV, it missed the refractive index measured below the gap by 3% on average, while Abbe numbers were about a quarter too high, and absorption near the edge was often only half the measured."}, "notes": ["The remaining notes are on the crystal's structure and ground state.", "The gap in r²SCAN is typically 20 to 30% too narrow, by our tests."], "values": {"refractive_index_at_long_wavelengths": 1.59, "electronic_permittivity": 2.54, "refractive_index_at_589_nm": 1.61, "refractive_index_at_589_nm_by_polarisation": {"across c": 1.6, "along c": 1.61}, "birefringence_at_long_wavelengths": 0.01, "birefringence_at_589_nm": 0.009, "abbe_number": 68, "onset_of_direct_absorption_at_1_per_μm_eV": 6.54, "onset_above_band_gap_eV": 1.18, "onset_of_direct_absorption_at_10_per_μm_eV": 7.07, "direct_absorption_at_589_nm_per_μm": 0, "efficiency_of_an_ideal_solar_cell_0.5_μm_thick_by_direct_absorption_percent": 0.0}, "structure": {"cell": {"a": 8.673, "c": 22.231}, "sites": [["Na", "6b", 0, 0, 0], ["Sn", "12c", 0, 0, 0.1452], ["P", "18e", 0.2926, 0, 0.25], ["O", "36f", 0.0182, 0.2053, 0.1929], ["O", "36f", 0.0222, 0.1887, 0.9146]], "relaxed_in": "r²SCAN", "starting_structure": "a calculated one from the Materials Project"}, "ground_state": {"method": "r²SCAN", "program": "dft", "energy_above_hull_meV_per_atom": 0, "magnetic_order": "none"}, "notes_on_the_results": {"notes": ["Every transition is moved up by 1.19 eV, which makes the least direct gap 5.36 eV, as in HSE06. That is also its band gap.", "The transition across r²SCAN's least direct gap, at Γ, is forbidden or nearly so: its Kane energy 2|p|²/m is under 0.01 eV. The first transition at that point whose mean Kane energy is 1 eV or more lies 1.20 eV higher.", "Direct absorption that is under 1 per μm, but can still matter in a thick piece, begins at the least direct gap of 5.36 eV.", "Some polarisation reaches 1 per μm at 6.53 eV, and at 6.66 eV all of them do, a spread of 0.13 eV. By axis, it is first reached at 6.53 eV across c and 6.66 eV along c.", "Up to 12 eV, the mean ε₂, smoothed by 0.1 eV, has peaks of 1.1 at 8.7 eV and 3.5 at 11.7 eV.", "The onsets share the error of HSE06's gap. In our tests on crystals other than halides to which it gave 4 to 6 eV, HSE06 missed 14 measured band gaps by 0.4 eV on average, nearly always too narrow, and 28 edges of absorption by as much, either way."]}, "run_times": {"this_property": ["HSE06 single point with band energies (36 atoms, 16 k-points, bands at 2 k-points): 31 s on 16 vCPUs (AMD EPYC).", "r²SCAN single point with independent-particle optics (36 atoms, 50 k-points, 229 bands, k·p interpolation between the k-points): 1.9 min on 4 vCPUs (AMD EPYC).", "r²SCAN single point with independent-particle optics (36 atoms, 50 k-points, 1 k-point for the optics, 61 empty bands): 36 s on 4 vCPUs (AMD EPYC).", "Together these used 18 vCPU-minutes."]}}